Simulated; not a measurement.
{"formula": "MgPd2Ag6", "space_group": "C2/m", "property": "plasma frequency and Fermi velocity", "method": {"name": "r²SCAN", "program": "The DFT code and BoltzTraP2 26.3.1", "known_error": "In our tests on 28 metals, its plasma frequencies missed the measured ones by 13% in the median and were mostly too high, most of all in the magnets Fe and FeSn, at 1.7 and 2.6 times the measured."}, "notes": ["BoltzTraP2 interpolated the bands from 9283 irreducible k-points. The sums over the Fermi surface are at 300 K, without spin–orbit coupling. The plasma frequency is Drude's, unscreened. All electrons are taken to have one mean free path λ, which isn't calculated. Correlations that make electrons heavier are left out."], "structure": {"cell": {"a": 12.412, "b": 3.981, "c": 6.4, "beta": 108.69}, "sites": [["Mg", "2a", 0, 0, 0], ["Pd", "4i", 0.4474, 0, 0.6768], ["Ag", "4i", 0.1089, 0, 0.661], ["Ag", "4i", 0.223, 0, 0.3356], ["Ag", "4i", 0.3341, 0, 0.9993]], "relaxed_in": "r²SCAN", "starting_structure": "a calculated one from the Alexandria database"}, "values": {"plasma_frequency_eV": 6.92, "rms_fermi_velocity_1e5_m_per_s": 10.6, "resistivity_times_mean_free_path_1e-16_ohm_m2": 11.4, "lowest_plasma_frequency_eV": 6.68, "highest_plasma_frequency_eV": 7.36, "resistivity_times_mean_free_path_along_best_axis_1e-16_ohm_m2": 10.1, "resistivity_times_mean_free_path_along_worst_axis_1e-16_ohm_m2": 12.5}, "ground_state": {"method": "r²SCAN", "program": "dft", "energy_above_hull_meV_per_atom": 35, "magnetic_order": "none"}, "notes_on_the_results": {"notes": ["The plasma frequency is 7.36 eV at 3° from the normal to the ab plane and 6.68 across that direction, with a root mean square of 6.92. On their own k-mesh, these sums have 0.27 states per eV and atom at the Fermi level.", "The resistivity times λ is 10.1 × 10⁻¹⁶ Ω m² at 7° from the normal to the ab plane, 11.9 at 7° from a and 12.5 along b, with a harmonic mean of 11.4."]}, "run_times": {"this_property": ["r²SCAN single point with band energies, 21 runs (9 atoms, 360 k-points): from 12 s (bands at 153 k-points) to 81 s (bands at 1,032 k-points) on 16 vCPUs, summing to 8.4 min.", "BoltzTraP2, band interpolation and Boltzmann transport, 3 runs (9 atoms, 6 bands): from 15 s (153 irreducible k-points) to 24 s (1,171 irreducible k-points) on 4 vCPUs (AMD EPYC), summing to 55 s.", "BoltzTraP2, band interpolation and Boltzmann transport, 2 runs (9 atoms, 6 bands): 26 s (3,248 irreducible k-points) and 4.5 min (9,283 irreducible k-points) on 32 vCPUs (AMD EPYC).", "Together these used 4.9 vCPU-hours."]}}